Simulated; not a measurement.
{"title": "On GaN(0001), with three F for every four top Ga atoms, one Ga atom takes 1 Cl in exchange for the surface's halide", "sort": "ligand exchange", "process": "A model of a step in thermal atomic layer etching. Materials and reagents are varied systematically, so this pair needn't be a known or workable etch.", "surface": "GaN(0001), with three F for every four top Ga atoms. The reacting atom is one of the top Ga atoms, chosen for its bonds to F. It starts with 3 N and 3 F as neighbours, of which no F is terminal.", "notation": "Each energy is that of its equation's right side less the left, so it's negative where energy is released. What isn't in square brackets is a gas.", "series": [{"series": "On fluorides and fluorinated surfaces, a metal atom takes 1 Cl in exchange for the surface's halide", "what_changes": "the surface", "here": "GaN(0001), with three F for every four top Ga atoms"}, {"series": "On GaN(0001), with three F for every four top Ga atoms, one Ga atom takes 1 of an anionic ligand in exchange for the surface's halide", "what_changes": "the ligand", "here": "Cl"}, {"series": "On GaN(0001), with three F for every four top Ga atoms, one Ga atom takes one Cl after another", "what_changes": "their number", "here": 1}], "method": {"slab": "The slab was cut from the bulk crystal, with 4 bilayers, and H on three in four of the back's N atoms, which fills its bands. The lowest 2 bilayers and those H are held. A search with a learned potential then led to a lower form of its top, which DFT confirmed and relaxed. For this record DFT relaxed all but the 76 held atoms of the slab's 152 (Ga₆₄N₆₄H₁₂F₁₂), in a periodic cell of 12.71 by 12.71 Å at 120° (1.40 nm²) that is 30 Å high.", "dft": "Plane-wave PAW DFT in our DFT code, with a cutoff of 570 eV (around which the plane waves fade out), the Γ point alone, Gaussian smearing of 0.02 eV and a dipole correction. Each gas is one molecule in a box, at the same cutoff. Structures were converged on r²SCAN+rVV10's own forces, to 0.03 eV/Å unless a doubt says otherwise, by our optimiser, in which a learned potential only chooses the next point. Each energy is then a single point with a search for lower electronic states, magnetic ones included. The values in HSE06-D3(BJ), rev-vdW-DF2, RPBE and ωB97M-V are such single points on r²SCAN+rVV10's structures, and not those methods' own minima or saddles. RPBE has no dispersion term, so can put a state that dispersion binds, as it does a large adsorbed molecule, far too high.", "search": "Each changed surface was searched with the potential PET-MAD-S 1.6, learned from r²SCAN without spin, with D3(BJ) added, in 144 relaxations from random starts, short hot dynamics, ligands placed anew and hops of anions. Only forms in which every ligand is whole and bonded to the reacting atom, and no other metal atom has moved by over 1.6 Å, were counted. Molecules' shapes and spins were searched with the learned potential OrbMol-v2. DFT relaxed the lowest one or few of each, and its own lowest is given. A lower form may exist."}, "known_errors": ["This sort missed our check against the temperatures at which chlorosilanes and TiCl₄ begin to etch fluoride powders, which tests only an order. Over 17 cases, the energy of an atom's whole removal from one flat face in r²SCAN+rVV10 put 28 of 38 like pairs (74%) in the measured order, where the mark was 75% and chance gives 50%. Those cases rest on seven slabs, and no other ligand or sort of surface was tested.", "A search with twice the effort and another seed led DFT to a form of one of the changed surfaces over 0.1 eV lower in 11 of 46 repeated cases (by up to 1.33 eV). Those repeats were made without any deeper search. On halides, slabs with 1.5 to 2.1 times the atoms changed 12 cases' energies by 0.076 eV on average (2.1% of their mean size), and by at most 0.22. VASP, on the same structures and where it found the same total moments, changed 26 cases' energies by 0.035 eV on average (1.3% of their mean size), and by at most 0.18. A finer k-mesh changed 24 cases' energies by 0.007 eV on average (0.2% of their mean size), and by at most 0.08.", "With two or more ligands on the atom, one search alone can miss a far lower form. ", "Molecules and crystals passed our check of the changes between like cases, against measured or tabulated enthalpies, which include the vibrations that these energies lack. r²SCAN+rVV10's mean errors, with their shares of the enthalpies' mean size, were 0.17 eV (5%) for 19 sublimations of halides, 0.10 eV (9%) for 13 gaseous dimers and adducts, 0.31 eV (33%) for 9 gas reactions that each exchange two to four F for Cl (half of it from InF₃ alone) and 0.33 eV (35%) for 4 reactions that form gaseous acetylacetonates. In the first two groups its values mostly lie above the enthalpies. On r²SCAN+rVV10's structures the four shares were 4, 8, 50 and 52% in HSE06-D3(BJ); 11, 10, 39 and 46% in rev-vdW-DF2; 43, 42, 41 and 53% in RPBE; 4, 5, 35 and 24% in ωB97M-V.", "Energies are electronic ones, extrapolated to no smearing, with no zero-point, thermal or entropy terms and no spin–orbit coupling. They hold for this slab and coverage, and the slab's size wasn't varied for this case.", "These are differences between minima. No barrier was calculated, nor any decomposition of the ligands, and each gas is the one written molecule, though some would condense or form larger ones."], "doubts": ["The slab is undoped, so the field of the crystal's spontaneous polarisation isn't screened by carriers."], "values": [{"quantity": "energy to take up the last ligand from its acid", "definition": "[the starting surface] + HCl → [the surface with 1 Cl on its Ga atom and 1 F fewer] + HF", "eV": {"r²SCAN+rVV10": -0.45, "HSE06-D3(BJ)": -0.64, "rev-vdW-DF2": -0.47, "RPBE": -0.31, "ωB97M-V": -0.47}, "agreement": "The 4 methods with dispersion agree on the sign, and span 0.19 eV, or 42% of r²SCAN+rVV10's value. RPBE, without dispersion, has the same sign as r²SCAN+rVV10."}, {"quantity": "energy to take up the last ligand from another reagent", "definition": "[the starting surface] + SiCl₄ → [the surface with 1 Cl on its Ga atom and 1 F fewer] + SiFCl₃", "eV": {"r²SCAN+rVV10": -0.99, "HSE06-D3(BJ)": -1.08, "rev-vdW-DF2": -0.95, "RPBE": -0.77, "ωB97M-V": -0.99}, "agreement": "The 4 methods with dispersion agree on the sign, and span 0.13 eV, or 13% of r²SCAN+rVV10's value. RPBE, without dispersion, has the same sign as r²SCAN+rVV10."}], "notes": ["With 1 Cl, a ligand is mainly bonded to a neighbouring Ga atom."], "states": {"about": "All of these are r²SCAN+rVV10's, unless a key names another method. An atom's number is its place in the cell, and a bonded neighbour is any atom within about 1.3 times the sum of the covalent radii. A slab's gap and edges are those of the whole thin slab at its k-points, surface states and underside included, so they aren't the material's own. The dipole is the whole cell's, and is positive where its positive end is on top. Numbers differ from state to state. Positions are those of the reacting atom, its ligands and their bonded neighbours, or of the atoms around a vacancy, with the vacuum along +z.", "each": [{"state": "the starting surface", "formula": "Ga₆₄N₆₄H₁₂F₁₂", "bonded_neighbours_Å": {"Ga127": "N107 1.98, N111 1.98, N100 1.99, F144 2.08, F147 2.12, F151 2.23"}, "bonds_that_tie_it_to_the_surface_Å": {"Ga127": [1.98, 1.98, 1.99, 2.08, 2.12, 2.23]}, "bader_charges_e": {"Ga127": 1.9}, "gap_eV": {"r²SCAN+rVV10": 2.46, "HSE06-D3(BJ)": 3.31}, "band_edges_from_the_vacuum_eV": {"r²SCAN+rVV10": {"highest_filled": -8.17, "lowest_empty": -5.71}, "HSE06-D3(BJ)": {"highest_filled": -8.77, "lowest_empty": -5.46}}, "dipole_e_Å": -3.0, "positions_Å": "N100 4.76 9.99 14.63; N107 3.06 7.34 14.71; N111 1.66 10.11 14.63; Ga127 3.17 9.15 15.49; F144 3.44 10.85 16.66; F147 4.53 8.06 16.69; F151 1.40 8.51 16.68"}, {"state": "the surface with 1 Cl on its Ga atom and 1 F fewer", "formula": "Ga₆₄N₆₄H₁₂ClF₁₁", "other_starts_relaxed_by_dft_lie_higher_by_eV": [0.0, 0.0, 0.0], "bonded_neighbours_Å": {"Ga127": "N111 1.93, N107 1.97, N100 1.97, F144 1.98, F150 2.30"}, "bonds_that_tie_it_to_the_surface_Å": {"Ga127": [1.93, 1.97, 1.97, 1.98, 2.3]}, "ligands'_bonds_to_metal_atoms_Å": ["Cl: Cl152–Ga116 2.46, Cl152–Ga123 2.45, Cl152–Ga127 2.88"], "rise_from_its_starting_place_Å": -0.07, "bader_charges_e": {"Ga127": 1.84, "Cl152": -0.57}, "gap_eV": {"r²SCAN+rVV10": 2.49, "HSE06-D3(BJ)": 3.33}, "band_edges_from_the_vacuum_eV": {"r²SCAN+rVV10": {"highest_filled": -8.21, "lowest_empty": -5.73}, "HSE06-D3(BJ)": {"highest_filled": -8.82, "lowest_empty": -5.49}}, "dipole_e_Å": -3.02, "positions_Å": "N100 4.73 10.02 14.67; N107 3.12 7.37 14.79; N111 1.57 10.10 14.58; Ga116 6.28 9.15 15.36; Ga123 4.74 6.53 15.35; Ga127 3.08 9.24 15.42; F144 3.04 10.78 16.65; F150 1.31 8.45 16.66; Cl152 5.04 8.10 17.20"}, {"state": "HCl", "formula": "HCl", "bonded_neighbours_Å": {"H1": "Cl2 1.28"}, "bader_charges_e": {"H1": 0.29, "Cl2": -0.29}}, {"state": "HF", "formula": "HF", "bonded_neighbours_Å": {"H1": "F2 0.92"}, "bader_charges_e": {"H1": 0.72, "F2": -0.72}}, {"state": "SiCl₄", "formula": "SiCl₄", "bonded_neighbours_Å": {"Si1": "Cl3 2.02, Cl2 2.02, Cl5 2.02, Cl4 2.02"}, "bader_charges_e": {"Si1": 3.03, "Cl5": -0.76}}, {"state": "SiFCl₃", "formula": "SiCl₃F", "bonded_neighbours_Å": {"Si1": "F2 1.57, Cl3 2.01, Cl4 2.01, Cl5 2.01"}, "bader_charges_e": {"Si1": 3.14, "F2": -0.86, "Cl5": -0.76}}]}, "run_times": ["r²SCAN+rVV10 relaxation in our DFT code, with the learned potential PET-MAD choosing the steps, 5 runs (152 atoms): 86 to 220 s each on 16 vCPUs (AMD EPYC, Intel Xeon).", "r²SCAN+rVV10 single point in our DFT code, with a search for lower electronic states, 5 runs (152 atoms): 87 to 300 s each on 16 vCPUs (AMD EPYC, AMD EPYC 9R45, Intel Xeon).", "search for low forms with the learned potential PET-MAD and D3(BJ), 2 runs (152 atoms): 1,244 to 3,338 s each on 16 vCPUs (Intel Xeon).", "rev-vdW-DF2 single point in our DFT code, with a search for lower electronic states, 2 runs (152 atoms): 62 to 170 s each on 16 vCPUs (AMD EPYC 9R45, Intel Xeon).", "RPBE single point in our DFT code, with a search for lower electronic states, 2 runs (152 atoms): 57 to 164 s each on 16 vCPUs (AMD EPYC, Intel Xeon).", "HSE06-D3(BJ) single point in our DFT code, with a search for lower electronic states, 2 runs (152 atoms): 371 to 1,282 s each on 16 vCPUs (AMD EPYC, Intel Xeon).", "ωB97M-V single point in our DFT code, with a search for lower electronic states, 2 runs (152 atoms): 1,435 to 4,003 s each on 16 vCPUs (Intel Xeon).", "search for a molecule's low forms with the learned potential OrbMol-v2, 4 runs (2 to 5 atoms): 9 to 18 s each on 8 vCPUs (AMD EPYC).", "r²SCAN+rVV10 relaxation of a molecule in our DFT code, with the learned potential OrbMol-v2 choosing the steps, 4 runs (2 to 5 atoms): 12 to 17 s each on 16 vCPUs (AMD EPYC).", "r²SCAN+rVV10 single point of a molecule in our DFT code, with a search for lower electronic states, 4 runs (2 to 5 atoms): 31 to 37 s each on 8 vCPUs (AMD EPYC).", "rev-vdW-DF2 single point of a molecule in our DFT code, with a search for lower electronic states, 4 runs (2 to 5 atoms): 18 to 26 s each on 8 vCPUs (AMD EPYC).", "RPBE single point of a molecule in our DFT code, with a search for lower electronic states, 4 runs (2 to 5 atoms): 9 to 12 s each on 8 vCPUs (AMD EPYC).", "HSE06-D3(BJ) single point of a molecule in our DFT code, with a search for lower electronic states, 4 runs (2 to 5 atoms): 17 to 28 s each on 8 vCPUs (AMD EPYC).", "ωB97M-V single point of a molecule in our DFT code, with a search for lower electronic states, 4 runs (2 to 5 atoms): 60 to 99 s each on 8 vCPUs (AMD EPYC)."]}